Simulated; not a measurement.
{"formula": "KCl", "space_group": "Pm-3m", "property": "effective masses", "method": {"name": "r²SCAN+rVV10 without spin–orbit coupling or phonons, as the bare bands' conductivity masses, averaged over each edge's carriers at 300 K", "program": "The DFT code and BoltzTraP2 26.3.1", "known_error": "In our tests against HSE06 with spin–orbit coupling, r²SCAN's mean masses were 8% off for the electrons of 12 semiconductors and 13% off for the holes of nine, which were mostly too light."}, "notes": ["The distance to the next band is the least at one k-point, among the states within 0.1 eV of the edge.", "The remaining notes are on the crystal's structure and ground state.", "A real form can lie above another if it is made at high pressure or temperature. DFT can also misrank two forms, as r²SCAN puts rutile above anatase, and hcp Co above bcc.", "The gap of a halide in r²SCAN+rVV10 is typically 25 to 35% too narrow, by our tests."], "values": {"electron_mass_mₑ": 0.41, "electron_density_of_states_mass_mₑ": 0.4, "effective_density_of_conduction_states_at_300_K_per_cm3": 6.3e+18, "conduction_bottom_at": "Γ", "distance_to_the_next_conduction_band_eV": 1.05, "hole_mass_mₑ": 1.5, "hole_density_of_states_mass_mₑ": 4.8, "effective_density_of_valence_states_at_300_K_per_cm3": 2.6e+20, "valence_top_at": "M", "distance_to_the_next_valence_band_eV": 0.89}, "measured": ["Measured on KCl (phase not stated): electron mass 0.922 m_e (polaron mass, at 5 K or lower, cyclotron resonance).", "Measured on KCl (Fm-3m): electron mass 0.9 m_e (polaron mass, approximate, cyclotron resonance).", "Measured on KCl (Fm-3m): electron mass 0.922 m_e (polaron mass, cyclotron resonance)."], "structure": {"cell": {"a": 3.733}, "sites": [["K", "1a", 0, 0, 0], ["Cl", "1b", 0.5, 0.5, 0.5]], "relaxed_in": "r²SCAN+rVV10", "starting_structure": "a calculated one from the Materials Project"}, "ground_state": {"method": "r²SCAN+rVV10", "program": "dft", "energy_above_hull_meV_per_atom": 30, "magnetic_order": "none"}, "notes_on_the_results": {"notes": ["The remaining notes are on the crystal's structure and ground state.", "The crystal lies 30 meV per atom above another structure of this formula, a measured one (COD 9003112) in space group Fm-3m."]}, "run_times": {"this_property": ["r²SCAN+rVV10 single point with band energies, 5 runs (2 atoms, 256 k-points): from 5 s (bands at 56 k-points) to 6 s (bands at 320 k-points) on 4 vCPUs (AMD EPYC), summing to 28 s.", "BoltzTraP2, band interpolation and Boltzmann transport (2 atoms, 4 bands, 502 irreducible k-points): 11 s on 4 vCPUs (Intel Xeon).", "Together these used 2.6 vCPU-minutes."]}}